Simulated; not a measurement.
{"series": "Guests put into the same voids of amorphous Ti₄₇N₃₃O₂₀, in which only the guest changes", "guest": "In", "host": "amorphous Ti₄₇N₃₃O₂₀", "what": "One extra In atom, put in turn into each cell's roomiest void and the roomiest that lies 4.5 Å or more from that, and the lowest way that was found out of the place in which it comes to rest. That can be the site of a host atom, which it has pushed away. These are single hops, often uphill or with neighbours moving too, and not a path across the film.", "method": "Plane-wave PAW DFT in our DFT code, in neutral cells at the host's own lattice, with a Gaussian smearing of 0.1 eV and no vibrational terms. r²SCAN relaxed the atoms to about 0.025 eV/Å, and ran climbing-image elastic bands to 0.06, at the one k-point (¼, ¼, ¼) and without the program's default test that a top has only one unstable direction. Its energies are single points with a search for lower electronic states, on a shifted 2×2×2 mesh, with a smooth cutoff centred on 540 eV, and are extrapolated to no smearing. PBEsol and RPBE have the same structures, scaled to the host's volume in that functional, with no relaxation or search of their own, so a very low barrier can come out negative. They start from r²SCAN's state, or for a foreign guest from V to Ni afresh, with a moment on it.", "search": "The learned potential PET-MAD-S 1.6 let the guest fall, up to six times, to any lower state that it found within 2 Å or behind a barrier under 0.3 eV. It then pulled it in up to 16 directions until it rested in a well 2 Å or more away, and relaxed up to six of those paths. r²SCAN ran up to four of the lowest. From r²SCAN's start, another learned potential then made bands to up to 32 points around the guest, and r²SCAN ran up to three of the lowest. Where r²SCAN met a lower start, both searches proposed again from there, for up to six rounds in all. r²SCAN's lowest band from the last start that moves the guest 1.8 Å or more is given, with any that ends in a well preferred.", "definitions": "The solution energy is the cell's with the guest, less the host's and that of an atom of the guest's element. Where the host relaxed to a lower state once the guest was taken out, that state is the reference (host_settled_by_eV). The barrier is the path's top over its start, and the top over the element is the sum of those two. Any settling of the glass along the path counts in its top and end. An element's reference is its crystal, relaxed in each functional: body-centred tetragonal In. A rate is (kT/h) exp(−barrier/kT), with that prefactor assumed, for a guest that is already at the start. It ignores the hop back, and so is no rate of diffusion. Neighbours lie within 0.45 Å of the sum of the two covalent radii. Charges and volumes are Bader's, and are null where the program warned of unstable basins at or beside the guest, and for Be, whose charges proved erratic. Moments are Hirshfeld's, and in a host that is otherwise no magnet a small one on the cell alone may be an artefact. atoms_near lists those within 3.6 Å of the guest, by their x, y and z from it in Å. band is at the one k-point, and gives each image's distance of the guest from its start in Å, and its energy in eV. Of the other bands, an unfinished one was usually stopped as too high, so its top is no saddle, and one to no well ends under 0.05 eV below its top. band's_warnings are the program's own codes. estimated_change_at_a_relaxed_volume_eV comes from the pressures and the bulk modulus, and isn't included in any value.", "lab_check": "This missed its check. It rests on three loose measurements of Cu's activation energy, with a mark of 25% on average. The last probably includes the energy of solution, and our mean top over the element is 58% under it. We found no value that we could use for amorphous Ta–N, Ta–Si–N, Ti–Si–N, W–N or a carbide. In 32 scored cases in metallic glasses the same barrier was on average 53% off, and too low in all. So these single hops' barriers and rates shouldn't be taken for those of long-range diffusion. No solution energy was checked.", "known_errors": "Sites differ, so in nitrides and carbides a case's mean solution energy has a standard error of about 0.24 eV (34% of its typical size), and its mean barrier one of 0.23 eV (18%). In other hosts those are 0.16 eV (26%) and 0.18 eV (16%). A missed path leaves a barrier too high, and a missed site leaves a solution energy too high and usually its barrier too low. A settling of the glass that no run exposed counts as binding, and leaves a solution energy too low. The later rounds of the search lowered the first round's top by over 0.1 eV in 161 of 791 voids. In 5% of hops the motion across the top is chiefly the host's, so the barrier of the guest's own step may differ. In 15 cases, a search twice as hard from another seed moved 90 solution energies by a mean of 0.24 eV (31% of their mean size): 22 down and 14 up by over 0.1 eV, and at worst by 2.0. It moved 88 barriers by a mean of 0.29 eV (22% of their mean size): 22 down and 24 up by over 0.1 eV, and at worst by 2.5. It moved those 15 cases' mean barriers by a mean of 0.16 eV (12% of their mean size). Going from the one k-point to the mesh moved 1309 barriers of voids and vacancies by a mean of 0.05 eV (5% of their mean size), and a 3×3×3 mesh then moved 16 voids' barriers by a mean of 0.02 eV (1% of their mean size). VASP's r²SCAN, on the same structures, differed from 23 barriers by a mean of 0.005 eV (0.5% of their mean size). The test of a top's order left 13 voids' barriers unchanged, 12 of them in metallic glasses. Three more, in trial cells of nitrides, gave no comparison, as the repeat found a lower start. No larger cell was tried.", "the_host": {"cells": "3 periodic cells with no surface, chosen from four or five for a low energy and no strong Bragg peak, though so small a cell can be partly ordered or demixed. Learned potentials quenched them from the melt (NEP89, under 1 GPa, at about 400 K/ps; PET-MAD-S 1.6 at about 700 K/ps), with springs to keep hot anions from pairing. The learned PET-MAD-S 1.6 annealed each briefly and kept whichever of 400 or more local disturbances, swaps of unlike atoms among them, lowered it, and r²SCAN relaxed it to about zero stress. Such a glass can still settle further, and a deposited film can be more porous, less pure or crystalline.", "atoms_in_a_cell": {"N": 40, "O": 24, "Ti": 56}, "in_r²SCAN_without_spin": {"density_g_cm3": 4.66, "one_cell's_rough_bulk_modulus_GPa": 180, "states_at_the_Fermi_level_per_eV_and_atom": 0.39, "mean_Bader_charges_e": {"N": -1.72, "O": -1.32, "Ti": 1.79}}}, "over_the_voids": {"solution_energy_eV": {"count": 6, "mean": {"PBEsol": 1.21, "RPBE": 1.88}, "r²SCAN's_range": [2.16], "r²SCAN's_standard_error": 0.26, "methods'_agreement_beyond_0.05_eV": {"on_each_member's_sign": {"agree": 6, "disagree": 0}, "on_each_pair's_order": {"agree": 14, "disagree": 0, "too_close_to_tell": 1}}}, "barrier_eV": {"count": 6, "mean": {"r²SCAN": 1.74, "PBEsol": 1.65, "RPBE": 1.51}, "r²SCAN's_range": [2.44], "r²SCAN's_standard_error": 0.19, "methods'_agreement_beyond_0.05_eV": {"on_each_member's_sign": {"agree": 6, "disagree": 0}, "on_each_pair's_order": {"agree": 12, "disagree": 3}}}, "top_over_the_element_eV": {"count": 6, "mean": {"r²SCAN": 3.25, "PBEsol": 2.86, "RPBE": 3.39}, "r²SCAN's_range": [3.99], "r²SCAN's_standard_error": 0.27, "methods'_agreement_beyond_0.05_eV": {"on_each_member's_sign": {"agree": 6, "disagree": 0}, "on_each_pair's_order": {"agree": 12, "disagree": 1, "too_close_to_tell": 2}}}}, "voids": [{"cell": 1, "doubts": ["Some of these results are doubtful; see the notes after them."], "solution_energy_eV": {"r²SCAN": 1.55, "PBEsol": 1.19, "RPBE": 1.88}, "barrier_eV": {"r²SCAN": 2.44, "PBEsol": 2.23, "RPBE": 2.03}, "top_over_the_element_eV": {"r²SCAN": 3.99, "PBEsol": 3.42, "RPBE": 3.91}, "end_over_start_eV": {"r²SCAN": 0.83, "PBEsol": 0.82, "RPBE": 0.69}, "log10_of_the_hop's_rate_per_s": {"100 °C": {"r²SCAN": -20.1, "PBEsol": -17.2, "RPBE": -14.5, "spread": 5.6}, "400 °C": {"r²SCAN": -5.2, "PBEsol": -3.5, "RPBE": -2.0, "spread": 3.2}}, "host_settled_by_eV": {"r²SCAN": 0.49}, "in_r²SCAN": {"start's_distance_from_the_void_Å": 0.3, "at_the_start": {"neighbours": {"N": {"count": 3, "shortest_Å": 2.2, "mean_Å": 2.28}, "O": {"count": 1, "shortest_Å": 2.51, "mean_Å": 2.51}, "Ti": {"count": 9, "shortest_Å": 2.63, "mean_Å": 2.95}}, "charge_e": 0.55, "volume_Å³": 16.7, "moment_μB": 0.0, "cell's_moment_μB": 0.9}, "host_atoms_displaced_over_1_Å_at_the_start": {"N": 3}, "rise_in_the_cell's_pressure_on_insertion_GPa": 0.78, "estimated_change_at_a_relaxed_volume_eV": {"solution_energy": 0.05, "barrier": 0.0}, "at_the_top": {"neighbours": {"N": {"count": 2, "shortest_Å": 2.14, "mean_Å": 2.19}, "Ti": {"count": 9, "shortest_Å": 2.7, "mean_Å": 2.93}}, "charge_e": 0.34, "volume_Å³": 18.2, "moment_μB": 0.0, "cell's_moment_μB": 2.3}, "moving_most_across_the_top": "O, 3.1 Å from the guest", "at_the_end": {"neighbours": {"N": {"count": 1, "shortest_Å": 2.48, "mean_Å": 2.48}, "O": {"count": 2, "shortest_Å": 2.21, "mean_Å": 2.26}, "Ti": {"count": 9, "shortest_Å": 2.73, "mean_Å": 3.07}}, "charge_e": 0.28, "volume_Å³": 20.2, "moment_μB": 0.0, "cell's_moment_μB": 0.7}, "jump_Å": 3.68, "neighbours_left_behind": 11, "other_atoms_that_moved_over_1_Å": ["O 2.0"], "band": [[0.0, 0.0], [0.2, 0.75], [0.1, 1.49], [0.2, 2.43], [0.5, 1.79], [1.2, 2.02], [2.3, 1.47], [2.9, 1.07], [3.4, 1.15], [3.5, 1.58], [3.7, 0.83]], "other_bands'_tops_eV": ["2.55", "2.96 (unfinished)", "3.67 (unfinished)", "3.70 (unfinished)"], "moved_with_spin": false, "rise_in_the_cell's_pressure_from_start_to_top_GPa": 2.12}, "notes_on_the_results": {"doubts": ["The host settled by 0.5 eV around this guest, so its cell is no longer quite the one that other guests met."]}}, {"cell": 1, "took_the_site_of_a_host_atom": "N", "solution_energy_eV": {"PBEsol": 0.56, "RPBE": 1.65}, "barrier_eV": {"r²SCAN": 2.07, "PBEsol": 1.97, "RPBE": 1.96}, "top_over_the_element_eV": {"r²SCAN": 3.15, "PBEsol": 2.53, "RPBE": 3.61}, "end_over_start_eV": {"r²SCAN": 1.74, "PBEsol": 1.62, "RPBE": 1.7}, "log10_of_the_hop's_rate_per_s": {"100 °C": {"r²SCAN": -15.1, "PBEsol": -13.7, "RPBE": -13.6, "spread": 1.5}, "400 °C": {"r²SCAN": -2.3, "PBEsol": -1.6, "RPBE": -1.5, "spread": 0.8}}, "in_r²SCAN": {"start's_distance_from_the_void_Å": 2.7, "at_the_start": {"neighbours": {"N": {"count": 2, "shortest_Å": 2.51, "mean_Å": 2.54}, "O": {"count": 1, "shortest_Å": 2.44, "mean_Å": 2.44}, "Ti": {"count": 9, "shortest_Å": 2.93, "mean_Å": 3.03}}, "charge_e": -0.12, "volume_Å³": 22.6, "moment_μB": 0.0, "cell's_moment_μB": 0.5}, "host_atoms_displaced_over_1_Å_at_the_start": {"N": 4, "Ti": 3}, "rise_in_the_cell's_pressure_on_insertion_GPa": 0.47, "estimated_change_at_a_relaxed_volume_eV": {"solution_energy": 0.0, "barrier": -0.01}, "at_the_top": {"neighbours": {"N": {"count": 1, "shortest_Å": 2.45, "mean_Å": 2.45}, "O": {"count": 2, "shortest_Å": 2.14, "mean_Å": 2.27}, "Ti": {"count": 6, "shortest_Å": 2.59, "mean_Å": 2.98}}, "charge_e": 0.48, "volume_Å³": 21.9, "moment_μB": 0.0, "cell's_moment_μB": 1.1, "atoms_near": "O 1.77 -0.62 1.03; O -0.16 1.05 2.15; N 1.21 -0.79 -1.98; Ti -0.98 -0.15 -2.39; N -2.27 0.79 -1.23; Ti 2.19 -1.76 -0.68; Ti 1.83 1.07 2.03; Ti -1.79 1.87 1.41; N -2.50 -0.01 1.75; N 0.97 -2.98 0.44; Ti -0.60 -3.02 -0.73; O -0.79 3.12 0.21; Ti -1.16 -0.31 3.13; O -1.09 -2.14 -2.36; Ti 1.30 -2.31 2.27"}, "moving_most_across_the_top": "the guest", "at_the_end": {"neighbours": {"N": {"count": 1, "shortest_Å": 2.57, "mean_Å": 2.57}, "O": {"count": 2, "shortest_Å": 2.22, "mean_Å": 2.28}, "Ti": {"count": 8, "shortest_Å": 2.74, "mean_Å": 2.99}}, "charge_e": 0.65, "volume_Å³": 18.5, "moment_μB": 0.0, "cell's_moment_μB": 1.7}, "jump_Å": 3.05, "neighbours_left_behind": 10, "other_atoms_that_moved_over_1_Å": [], "band": [[0.0, 0.0], [0.1, 0.08], [0.2, 0.24], [0.6, 0.44], [0.9, 0.81], [1.4, 1.49], [1.8, 1.95], [2.3, 2.11], [2.8, 1.87], [3.0, 1.73]], "other_bands'_tops_eV": ["2.11", "2.11", "3.19 (unfinished)", "4.04 (unfinished)"], "moved_with_spin": false, "rise_in_the_cell's_pressure_from_start_to_top_GPa": 0.48}}, {"cell": 2, "doubts": ["Some of these results are doubtful; see the notes after them."], "solution_energy_eV": {"r²SCAN": 2.16, "PBEsol": 1.78, "RPBE": 2.43}, "barrier_eV": {"r²SCAN": 1.51, "PBEsol": 1.63, "RPBE": 1.37}, "top_over_the_element_eV": {"r²SCAN": 3.68, "PBEsol": 3.41, "RPBE": 3.79}, "end_over_start_eV": {"r²SCAN": 1.23, "PBEsol": 1.54, "RPBE": 1.15}, "log10_of_the_hop's_rate_per_s": {"100 °C": {"r²SCAN": -7.5, "PBEsol": -9.1, "RPBE": -5.5, "spread": 3.6}, "400 °C": {"r²SCAN": 1.8, "PBEsol": 0.9, "RPBE": 2.9, "spread": 2.0}}, "in_r²SCAN": {"start's_distance_from_the_void_Å": 0.3, "at_the_start": {"neighbours": {"O": {"count": 3, "shortest_Å": 2.42, "mean_Å": 2.46}, "Ti": {"count": 9, "shortest_Å": 2.72, "mean_Å": 2.98}}, "charge_e": -0.24, "volume_Å³": 22.9, "moment_μB": 0.0, "cell's_moment_μB": 0.7}, "host_atoms_displaced_over_1_Å_at_the_start": {"N": 1, "O": 2}, "rise_in_the_cell's_pressure_on_insertion_GPa": 1.6, "estimated_change_at_a_relaxed_volume_eV": {"solution_energy": -0.06, "barrier": -0.09}, "at_the_top": {"neighbours": {"O": {"count": 4, "shortest_Å": 2.18, "mean_Å": 2.26}, "Ti": {"count": 5, "shortest_Å": 2.65, "mean_Å": 2.89}}, "charge_e": 0.79, "volume_Å³": 19.3, "moment_μB": 0.0}, "moving_most_across_the_top": "the guest", "at_the_end": {"neighbours": {"O": {"count": 4, "shortest_Å": 2.26, "mean_Å": 2.38}, "Ti": {"count": 8, "shortest_Å": 2.66, "mean_Å": 3.02}}, "charge_e": 0.4, "volume_Å³": 20.0, "moment_μB": 0.0}, "jump_Å": 2.99, "neighbours_left_behind": 7, "other_atoms_that_moved_over_1_Å": [], "band": [[0.0, 0.0], [0.2, 0.28], [0.7, 0.85], [1.3, 1.28], [1.9, 1.46], [2.6, 1.42], [3.0, 1.22]], "other_bands'_tops_eV": ["1.57", "3.78 (unfinished)", "4.00 (unfinished)"], "moved_with_spin": false, "rise_in_the_cell's_pressure_from_start_to_top_GPa": 0.98}, "notes_on_the_results": {"doubts": ["The guest was still finding lower places when its search ended, so fewer ways out of the last were tried."]}}, {"cell": 2, "solution_energy_eV": {"r²SCAN": 1.92, "PBEsol": 1.66, "RPBE": 2.32}, "barrier_eV": {"r²SCAN": 1.65, "PBEsol": 1.49, "RPBE": 1.51}, "top_over_the_element_eV": {"r²SCAN": 3.57, "PBEsol": 3.14, "RPBE": 3.83}, "end_over_start_eV": {"r²SCAN": 1.49, "PBEsol": 1.5, "RPBE": 1.32}, "log10_of_the_hop's_rate_per_s": {"100 °C": {"r²SCAN": -9.4, "PBEsol": -7.2, "RPBE": -7.5, "spread": 2.2}, "400 °C": {"r²SCAN": 0.8, "PBEsol": 2.0, "RPBE": 1.9, "spread": 1.2}}, "in_r²SCAN": {"start's_distance_from_the_void_Å": 2.6, "at_the_start": {"neighbours": {"O": {"count": 2, "shortest_Å": 2.3, "mean_Å": 2.33}, "Ti": {"count": 8, "shortest_Å": 2.68, "mean_Å": 3.05}}, "charge_e": 0.3, "volume_Å³": 20.1, "moment_μB": 0.0, "cell's_moment_μB": 1.1}, "host_atoms_displaced_over_1_Å_at_the_start": {"N": 1, "Ti": 1}, "rise_in_the_cell's_pressure_on_insertion_GPa": 1.24, "estimated_change_at_a_relaxed_volume_eV": {"solution_energy": -0.03, "barrier": 0.0}, "at_the_top": {"neighbours": {"N": {"count": 1, "shortest_Å": 2.28, "mean_Å": 2.28}, "O": {"count": 3, "shortest_Å": 2.15, "mean_Å": 2.26}, "Ti": {"count": 7, "shortest_Å": 2.72, "mean_Å": 2.94}}, "charge_e": 0.65, "volume_Å³": 18.2, "moment_μB": 0.0, "atoms_near": "O 1.10 -1.83 -0.29; O -1.25 -0.72 -1.66; N 1.97 0.85 -0.77; O 0.88 0.28 2.25; Ti -1.06 1.07 2.27; Ti 1.53 -0.98 -2.07; Ti -2.75 -0.01 -0.37; Ti 2.53 0.78 1.17; Ti -1.41 2.53 -0.38; N -2.63 1.29 1.09; Ti 0.22 -1.58 2.70; O -0.44 2.90 1.32; O 0.19 3.02 -1.46; Ti 1.43 1.78 -2.51"}, "moving_most_across_the_top": "O, 2.2 Å from the guest", "at_the_end": {"neighbours": {"N": {"count": 1, "shortest_Å": 2.39, "mean_Å": 2.39}, "O": {"count": 2, "shortest_Å": 2.18, "mean_Å": 2.22}, "Ti": {"count": 7, "shortest_Å": 2.67, "mean_Å": 2.96}}, "charge_e": 0.37, "volume_Å³": 19.8, "moment_μB": 0.0}, "jump_Å": 2.14, "neighbours_left_behind": 5, "other_atoms_that_moved_over_1_Å": ["O 2.1"], "band": [[0.0, 0.0], [0.0, 0.2], [0.3, 0.67], [0.7, 0.9], [1.3, 1.11], [1.8, 1.25], [1.9, 1.51], [2.1, 1.57], [2.2, 1.49], [2.1, 1.4]], "other_bands'_tops_eV": ["1.57", "2.15", "2.33 (unfinished)", "3.56 (unfinished)", "2.01 (unfinished)"], "moved_with_spin": false, "rise_in_the_cell's_pressure_from_start_to_top_GPa": -0.01}}, {"cell": 3, "barrier_eV": {"PBEsol": 1.04, "RPBE": 1.02}, "end_over_start_eV": {"PBEsol": 0.42, "RPBE": 0.73}, "log10_of_the_hop's_rate_per_s": {"100 °C": {"r²SCAN": -2.6, "PBEsol": -1.1, "RPBE": -0.8, "spread": 1.8}, "400 °C": {"r²SCAN": 4.6, "PBEsol": 5.4, "RPBE": 5.5, "spread": 0.9}}, "host_settled_by_eV": {"r²SCAN": 0.14}, "in_r²SCAN": {"start's_distance_from_the_void_Å": 1.3, "at_the_start": {"neighbours": {"O": {"count": 3, "shortest_Å": 2.31, "mean_Å": 2.39}, "Ti": {"count": 8, "shortest_Å": 2.68, "mean_Å": 3.04}}, "charge_e": 0.32, "volume_Å³": 19.8, "moment_μB": 0.0, "cell's_moment_μB": 0.6}, "host_atoms_displaced_over_1_Å_at_the_start": {"N": 1, "O": 2}, "rise_in_the_cell's_pressure_on_insertion_GPa": 1.49, "estimated_change_at_a_relaxed_volume_eV": {"solution_energy": -0.02, "barrier": 0.0}, "at_the_top": {"neighbours": {"O": {"count": 3, "shortest_Å": 2.18, "mean_Å": 2.29}, "Ti": {"count": 6, "shortest_Å": 2.62, "mean_Å": 3.09}}, "charge_e": 0.84, "volume_Å³": 18.7, "moment_μB": 0.0, "cell's_moment_μB": 0.3}, "moving_most_across_the_top": "O, 2.6 Å from the guest", "at_the_end": {"neighbours": {"N": {"count": 1, "shortest_Å": 2.54, "mean_Å": 2.54}, "O": {"count": 5, "shortest_Å": 2.1, "mean_Å": 2.23}, "Ti": {"count": 8, "shortest_Å": 2.73, "mean_Å": 3.11}}, "charge_e": 1.32, "volume_Å³": 14.2, "moment_μB": 0.0}, "jump_Å": 2.45, "neighbours_left_behind": 5, "other_atoms_that_moved_over_1_Å": ["O 1.6", "Ti 1.4", "O 1.2"], "band": [[0.0, 0.0], [0.2, 0.66], [0.4, 0.76], [0.6, 1.24], [1.2, 1.21], [1.9, 1.0], [2.5, 0.67]], "other_bands'_tops_eV": ["1.56", "2.63 (unfinished)", "3.32 (unfinished)"], "moved_with_spin": false, "rise_in_the_cell's_pressure_from_start_to_top_GPa": 0.02}}, {"cell": 3, "solution_energy_eV": {"PBEsol": 0.39, "RPBE": 0.79}, "barrier_eV": {"r²SCAN": 1.61, "PBEsol": 1.56, "RPBE": 1.2}, "top_over_the_element_eV": {"PBEsol": 1.94, "RPBE": 1.99}, "end_over_start_eV": {"r²SCAN": 1.4, "PBEsol": 1.38, "RPBE": 1.06}, "log10_of_the_hop's_rate_per_s": {"100 °C": {"r²SCAN": -8.8, "PBEsol": -8.1, "RPBE": -3.3, "spread": 5.5}, "400 °C": {"r²SCAN": 1.1, "PBEsol": 1.5, "RPBE": 4.2, "spread": 3.1}}, "in_r²SCAN": {"start's_distance_from_the_void_Å": 1.1, "at_the_start": {"neighbours": {"N": {"count": 1, "shortest_Å": 2.3, "mean_Å": 2.3}, "Ti": {"count": 8, "shortest_Å": 2.8, "mean_Å": 3.09}}, "charge_e": 0.04, "volume_Å³": 23.5, "moment_μB": 0.0, "cell's_moment_μB": 0.1, "atoms_near": "N 2.03 -1.04 -0.32; O 0.34 -0.37 2.59; N -2.07 0.96 1.58; O -1.55 2.18 -0.79; Ti -0.31 1.45 -2.37; Ti -0.28 1.55 2.32; Ti 0.88 -2.65 -0.85; Ti -2.28 -1.21 -1.37; N 1.22 0.23 -2.72; Ti -2.10 -1.88 1.49; Ti 3.27 0.59 -0.14; N 2.72 0.96 1.76; Ti -0.06 -1.27 -3.14; N -1.54 0.05 -3.02; Ti 2.22 -0.93 2.41; N -0.23 -3.36 0.81; O -1.06 -2.69 -2.06"}, "host_atoms_displaced_over_1_Å_at_the_start": {"N": 5, "O": 3, "Ti": 4}, "rise_in_the_cell's_pressure_on_insertion_GPa": 3.83, "estimated_change_at_a_relaxed_volume_eV": {"solution_energy": -0.32, "barrier": -0.54}, "at_the_top": {"neighbours": {"N": {"count": 2, "shortest_Å": 2.33, "mean_Å": 2.38}, "O": {"count": 2, "shortest_Å": 2.21, "mean_Å": 2.34}, "Ti": {"count": 6, "shortest_Å": 2.79, "mean_Å": 3.09}}, "charge_e": 0.81, "volume_Å³": 19.7, "moment_μB": 0.0, "cell's_moment_μB": 1.3}, "moving_most_across_the_top": "O, 2.5 Å from the guest", "at_the_end": {"neighbours": {"N": {"count": 2, "shortest_Å": 2.27, "mean_Å": 2.35}, "O": {"count": 2, "shortest_Å": 2.15, "mean_Å": 2.22}, "Ti": {"count": 7, "shortest_Å": 2.69, "mean_Å": 3.09}}, "charge_e": 1.05, "volume_Å³": 16.3, "moment_μB": 0.0, "cell's_moment_μB": 1.1}, "jump_Å": 1.91, "neighbours_left_behind": 5, "other_atoms_that_moved_over_1_Å": ["O 1.8", "Ti 1.5"], "band": [[0.0, 0.0], [0.3, 0.17], [0.7, 0.7], [0.9, 1.36], [1.2, 1.17], [1.3, 1.2], [1.3, 1.1], [1.3, 1.15], [1.4, 1.34], [1.6, 1.52], [1.9, 1.35]], "other_bands'_tops_eV": ["2.12 (unfinished)", "3.27 (unfinished)", "1.95 (unfinished)"], "moved_with_spin": false, "rise_in_the_cell's_pressure_from_start_to_top_GPa": 2.44}}], "run_times": ["a search for paths on the learned potential PET-MAD-S 1.6 (121 atoms): 4,644 s on 16 vCPUs (Intel Xeon).", "r²SCAN relaxations and elastic bands in our DFT code, for a guest in a void, 22 runs (121 atoms): 23 to 132 s each on one H100.", "searches for saddles and their ends with a learned potential, and not DFT, 11 runs (121 atoms): 56 to 156 s each on one shared H100.", "a search for paths on the learned potential PET-MAD-S 1.6, 5 runs (121 atoms): 1,876 to 2,741 s each on 4 vCPUs (AMD EPYC).", "searches for lower electronic states, and single points in r²SCAN, PBEsol and RPBE, in our DFT code, 9 runs (120 to 121 atoms): 44 to 185 s each on one H100.", "r²SCAN relaxation of an element's crystal in our DFT code (1 atoms): 119 s on 8 vCPUs (Intel Xeon).", "PBEsol relaxation of an element's crystal in our DFT code (1 atoms): 98 s on 8 vCPUs (Intel Xeon).", "RPBE relaxation of an element's crystal in our DFT code (1 atoms): 97 s on 8 vCPUs (Intel Xeon).", "searches for lower electronic states, and single points in r²SCAN, PBEsol and RPBE, in our DFT code, 3 runs (120 atoms): 40 to 101 s each on one H200."]}